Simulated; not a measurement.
{"formula": "Cu2InBSe4", "space_group": "I-4", "property": "Bader charges", "method": {"name": "r²SCAN, with Bader's analysis of the density", "program": "our DFT code", "known_error": "In our tests on over 100 crystals, our DFT code's and VASP's mean charges of an element differed by 0.01 e in the median, and by about 0.3 e at most, in perchlorates, where our DFT code's match a calculation with all the electrons."}, "notes": ["A Bader charge is not an oxidation state: in a salt it's usually smaller, and in an alloy it also counts how the atoms share the space.", "Our own script averages the atoms' charges, and gives any maximum of the density on a bond between two like atoms of a non-metal or metalloid to those atoms.", "The remaining notes are on the crystal's structure and ground state.", "r²SCAN puts Cu's and Ag's filled d levels too high, so such a compound's gap is typically 0.6 to 1.1 eV too narrow, and can close."], "structure": {"cell": {"a": 5.515, "c": 10.827}, "sites": [["Cu", "2a", 0, 0, 0], ["Cu", "2c", 0, 0.5, 0.25], ["In", "2b", 0, 0, 0.5], ["B", "2d", 0, 0.5, 0.75], ["Se", "8g", 0.2059, 0.2615, 0.8579]], "relaxed_in": "r²SCAN", "starting_structure": "a calculated one from the Open Quantum Materials Database"}, "values": {"mean_charges_e": {"Cu": 0.41, "In": 1.11, "B": 0.79, "Se": -0.68}, "mean_basin_volumes_Å3": {"Cu": 15.5, "In": 20.1, "B": 7.2, "Se": 26.6}}, "ground_state": {"method": "r²SCAN", "program": "our DFT code", "energy_above_hull_meV_per_atom": 51, "magnetic_order": "none"}, "run_times": {"this_property": ["Our DFT code, r²SCAN single point with Bader charges (8 atoms, 245 k-points): 23 s on 4 vCPUs (AMD EPYC)."]}}